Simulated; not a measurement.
{"formula": "Os", "space_group": "P6_3/mmc", "property": "the elastic constants, and the bulk, shear and Young's moduli", "method": {"name": "small strains, starting from the crystal as relaxed in optB86b-vdW", "program": "VASP 6.6.1", "run_in": "optB86b-vdW", "as_run": ["VASP strained the relaxed crystal, in optB86b-vdW."], "in_general": "The cell is strained slightly along each independent direction, its atoms are relaxed, and the elastic constants are read from the stresses, in the ground state's own method and magnetic order. The moduli are Hill's means for a dense polycrystal at 0 K. They say how a perfect crystal gives at first, and nothing of when it yields or breaks. Our DFT code, VASP or ABINIT gives the forces and stresses, and our own scripts fit the constants to them. Outside our DFT code they also relax the atoms, and they correct VASP's stress for its cutoff."}, "notes": ["VASP strained the relaxed crystal, in optB86b-vdW."], "values": {"bulk_modulus_in_GPa": 416, "shear_modulus_in_GPa": 269, "Young's_modulus_in_GPa": 664}, "structure": {"cell": {"a": 2.744, "c": 4.331}, "sites": [["Os", "2c", "1/3", "2/3", 0.25]], "relaxed_in": "optB86b-vdW", "starting_structure": "a measured one from the Crystallography Open Database"}, "notes_on_the_results": {"notes": ["Elastic constants in GPa (atoms relaxed under strains of about 2%, x along a and y in the plane of a and b): C₁₁ = 759, C₁₂ = 232, C₁₃ = 228, C₃₃ = 851, C₄₄ = 262.", "A polycrystal, by Hill's mean: bulk modulus 416 GPa, shear modulus 269 GPa, Young's modulus 664 GPa, Poisson's ratio 0.23."]}, "run_times": {"this_calculation": ["The learned potential PET-OMat, finite-difference Hessian to precondition DFT's relaxation, 4 runs (2 atoms): 1 to 9 s each on 4 vCPUs (AMD EPYC), summing to 19 s.", "VASP, optB86b-vdW relaxation in a fixed cell for the elastic constants, 4 runs (2 atoms, 17,100 k-points): from 52 s (1 step) to 12 min (2 steps) on 16 vCPUs, summing to 22 min.", "Together these used 6.0 vCPU-hours."]}}